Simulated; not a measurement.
{"material": "perovskite LaLuO₃, as a (001) film at −1% biaxial strain", "wanted": "its permittivity, soft modes and gap, as a capacitor's dielectric", "series": ["perovskite LaMO₃, as a (001) film at −1% biaxial strain: M changes", "perovskite LaLuO₃, as a (001) film under biaxial strain: the strain changes"], "method": "Plane-wave PAW DFT in VASP 6.6.1 (a patched build, r10), at 0 K and without spin, in a neutral periodic cell, La₄Lu₄O₁₂. It has a cutoff of 600 eV, mostly the GW potentials, a correction for Pulay stress, and 16 k-points, moved a quarter of a step off Γ. The 4f shell of Lu is held in the core. The learned potential PET-MAD searched for distortions from 34 shaken starts, in 2 orientations, and PBEsol relaxed its lowest minimum. Each functional relaxed the atoms and the lattice itself, and went on downhill wherever a vibration at Γ was unstable, alone or with a strain, whose stiffness was taken from the learned potential. So only distortions with this cell's period were tried. The film is a bulk cell with no surfaces, which can stretch and shear out of its plane. Its strain is counted from the stress-free cell's lattice in the same functional, made cubic at its own volume, and is positive in tension. Force constants are by central differences: along all 57 directions in PBEsol, and along the soft and polar ones (10 in r²SCAN+rVV10 and 10 in the LDA) in the others, with PBEsol's between the rest. Optical permittivities and Born charges are by perturbation theory, which VASP doesn't have for meta-GGAs. So each permittivity that is labelled r²SCAN+rVV10 has that functional's structure and forces, but PBEsol's optical part and Born charges on that structure. For fields of 1 MV/cm, the atoms are relaxed at fixed strain under the field's forces on their zero-field Born charges, with the symmetry that the field leaves. Gaps are on a finer mesh through Γ. A hybrid's is for the r²SCAN+rVV10 structure, as PBEsol's gap there plus the hybrid's change from it on a coarse mesh. The dielectric-dependent hybrid is PBE0 with its share of exact exchange set to 1 over PBEsol's mean optical permittivity there.", "definitions": "Permittivities are relative and at fixed strain, for one domain with classical ions at 0 K, and have no part from moving walls, hopping defects or carriers. a, b and c are the conventional axes of the ideal perovskite structure, as this cell deforms them. Where it shears them, values along a, b and c are along the three perpendicular directions that lie nearest to them. A mean is a third of the trace. A numerical range is for every force constant being 0.1 eV/Å² stiffer or softer, and a permittivity is given as over a value where a direction that carries a dipole is too flat to resolve. The permittivity between two fields is the change in electric displacement over the change in field, each applied to the relaxed cell. An axis's soft mode is the lowest transverse vibration that gives at least a tenth of the ions' permittivity along it, or else the one that gives most. Where several give about a tenth, a slight change in the forces can change which that is. Even with no strain, a film's plane can split equal vibrations, and so their share. A negative frequency is an imaginary one. A polar distortion is one that allows a polarisation which the ions on their ideal sites wouldn't, and may be only a dopant's off-centring. Shifts are from the nearest ideal sites, less the anions' mean shift. Their polarisation has no part from the electrons, and includes that of the atoms that move around a dopant or vacancy, which isn't ferroelectricity. Space groups hold within 0.012 Å, and coordinations are Hoppe's effective ones. A cell's framework is the bonds of the cations on Lu's sites, up to 1.3 times each one's mean length. The cell counts as its phase while it keeps most of the ideal framework's bonds, gains few others, and keeps roughly its shape, so it may be tilted, distorted, or rebuilt around a dopant.", "known_errors": ["Against measurements, where the first method is judged by marks that were set beforehand. In these checks alone, a cell with any polar distortion counts as having a 1/ε of 0, since none of the measured crystals is ferroelectric.", "1/ε of zirconates, hafnates, scandates and like perovskites at room temperature, in r²SCAN+rVV10, PBEsol and the LDA: 22 values are off by a mean 10%, 13% and 11%, or with signs −2.5%, −8% and −2.3% (mark 20%). That passes.", "1/ε between undoped oxides or their axes, in r²SCAN+rVV10, PBEsol and the LDA: 20 changes are off by 23%, 24% and 26% of their mean size (mark 50%); the sign is right in 20, 20 and 20 of 20 (mark 80%). That passes. Scored again afterwards, with each polar cell's own permittivity: 20 changes are off by 24%, 26% and 26% of their mean size; the sign is right in 20, 19 and 20 of 20.", "Anatase's soft mode under strain, with no measurement on strained rutile, in r²SCAN+rVV10, PBEsol and the LDA: 3 changes are off by 113%, 121% and 62% of their mean size (mark 50%); the sign is right in 3, 3 and 3 of 3 (mark 100%). That misses.", "The permittivity in a field has no check against measurements for such oxides.", "Undoped oxides' soft modes at room temperature, in r²SCAN+rVV10, PBEsol and the LDA: 11 values are off by a mean 17%, 27% and 15%, or with signs −14%, −27% and −9% (mark 15%). That misses.", "Lattice constants from rutile to RuO₂, IrO₂ and SnO₂, in r²SCAN+rVV10, PBEsol and the LDA: 6 changes are off by 10%, 17% and 16% of their mean size (mark 20%); the sign is right in 6, 6 and 6 of 6 (mark 100%). That passes.", "Undoped oxides' lattice constants at room temperature, in r²SCAN+rVV10, PBEsol and the LDA: 12 values are off by a mean 0.2%, 0.3% and 1.2%, or with signs −0.2%, −0.3% and −1.2% (mark 0.5%). That passes.", "Undoped oxides' optical permittivity, which for the first method is PBEsol's on its structure, in r²SCAN+rVV10, PBEsol and the LDA: 7 values are off by a mean 15%, 16% and 15%, or with signs 15%, 16% and 15% (mark 10%). That misses.", "Undoped oxides' gaps, mostly optical ones, in HSE06, the dielectric-dependent hybrid, r²SCAN+rVV10, PBEsol and the LDA: 18 values are off by a mean 8%, 6%, 29%, 42% and 40%, or with signs −2.6%, 3.0%, −29%, −42% and −40% (mark 10%); 11 changes are off by 38%, 20%, 38%, 48% and 43% of their mean size (mark 50%); the sign is right in 10, 11, 10, 9 and 10 of 11 (mark 80%). That passes.", "A ferroelectric cell's permittivity is that of one frozen domain. So a dopant or strain that makes it more polar can lower it here, and yet raise it at room temperature, by bringing the Curie point nearer. No such permittivity has a check against measurements.", "A finer k-mesh moved a soft mode's force constant by up to 0.1 eV/Å² in rutile, anatase and SrTiO₃, which is about 3% of a permittivity of 100, and 30% of one of 1,000. Equivalent axes can differ by as much. Four cases were repeated whole on finer meshes, which moved their gaps by under 1%.", "In the first 63 repeats in Quantum ESPRESSO, with other potentials, PBEsol's 1/ε differed by a median 3%. Soft crystals differed more: KTaO₃'s permittivity was about 330 here and 2,500 there, and BaO's 109 and 75.", "The learned potential slightly favours polar forms. Of the first 135 cells that were searched again from another seed, two ended lower, by 1 and 4 meV per formula unit. "], "static_permittivity_normal_to_the_film": {"r²SCAN+rVV10": 29.0, "PBEsol": 30.3, "LDA": 28.7}, "static_permittivity_along_a_b_c": {"r²SCAN+rVV10": [24.9, 30.9, 28.9], "PBEsol": [25.8, 35.1, 30.2], "LDA": [24.5, 33.4, 28.6]}, "mean_static_permittivity": {"r²SCAN+rVV10": 28.2, "PBEsol": 30.4, "LDA": 28.8}, "principal_static_permittivities": {"r²SCAN+rVV10": [24.5, 29.4, 30.9], "PBEsol": [25.3, 30.8, 35.1], "LDA": [24.0, 29.2, 33.4]}, "optical_permittivity_along_a_b_c": {"PBEsol on the r²SCAN+rVV10 structure": [4.72, 4.52, 4.74], "PBEsol": [4.72, 4.51, 4.74], "LDA": [4.74, 4.53, 4.76]}, "normal to the film": {"static_permittivity's_numerical_range": {"r²SCAN+rVV10": [28.3, 29.8], "PBEsol": [29.4, 31.2], "LDA": [28.0, 29.5]}, "permittivity_between_fields_of_±1_MV_per_cm": {"r²SCAN+rVV10": 29.2, "PBEsol": 30.4, "LDA": 28.8}, "polarisation_gained_in_each_field_uC_per_cm2": {"r²SCAN+rVV10": [2.5, 2.5], "PBEsol": [2.6, 2.6], "LDA": [2.46, 2.46]}, "energy_stored_in_each_field_J_per_cm3": {"r²SCAN+rVV10": [1.26, 1.26], "PBEsol": [1.31, 1.31], "LDA": [1.24, 1.24]}}, "soft_mode_along_a_b_c_per_cm": {"r²SCAN+rVV10": [134, 93, 134], "PBEsol": [130, 88, 130], "LDA": [135, 92, 135]}, "its_share_of_the_ions'_permittivity": {"r²SCAN+rVV10": [0.19, 0.29, 0.17], "PBEsol": [0.2, 0.37, 0.18], "LDA": [0.2, 0.32, 0.19]}, "the_cell's_lowest_and_highest_optical_vibration_per_cm": {"PBEsol": [74, 649]}, "gap_eV": {"r²SCAN+rVV10": 5.13, "PBEsol": 4.51, "LDA": 4.45, "HSE06": 6.57, "dielectric-dependent hybrid": 6.96}, "dielectric-dependent_hybrid's_share_of_exact_exchange": 0.215, "space_group": {"r²SCAN+rVV10": "P2_1/m", "PBEsol": "P2_1/m", "LDA": "P2_1/m"}, "a_b_c_A": {"r²SCAN+rVV10": [4.109, 4.109, 4.186], "PBEsol": [4.096, 4.096, 4.174], "LDA": [4.063, 4.063, 4.142]}, "angles_deg": {"r²SCAN+rVV10": [90.0, 88.3, 90.0], "PBEsol": [90.0, 88.3, 90.0], "LDA": [90.0, 88.3, 90.0]}, "volume_per_formula_unit_A3": {"r²SCAN+rVV10": 70.64, "PBEsol": 70.01, "LDA": 68.36}, "mean_polar_shift_of_Lu_along_a_b_c_A": {"r²SCAN+rVV10": [0.0, 0.0, 0.0], "PBEsol": [0.0, 0.0, 0.0], "LDA": [0.0, 0.0, 0.0]}, "mean_angle_at_the_anions_that_join_octahedra_deg": {"r²SCAN+rVV10": 143.0, "PBEsol": 142.3, "LDA": 142.5}, "as_a_film": {"normal_along_a_b_c": [-0.01, 0.0, 1.0], "mean_stress_in_the_plane_GPa": {"r²SCAN+rVV10": -2.9, "PBEsol": -2.8, "LDA": -2.9}, "energy_over_the_stress-free_cell_meV_per_formula_unit": {"r²SCAN+rVV10": 13.3, "PBEsol": 12.7, "LDA": 12.5}}, "what_explains_them_in_r²SCAN+rVV10": {"by_element": {"La": {"mean_bond_A": 2.48, "shortest_bond_A": 2.357, "coordination": 5.9, "largest_shift_A": 0.3, "mean_PBEsol_born_charge_along_a_b_c_e": [4.29, 3.82, 4.31]}, "Lu": {"mean_bond_A": 2.179, "shortest_bond_A": 2.158, "coordination": 6.0, "largest_shift_A": 0.0, "mean_PBEsol_born_charge_along_a_b_c_e": [3.87, 3.8, 3.83]}, "O": {"largest_shift_A": 0.73, "mean_PBEsol_born_charge_along_a_b_c_e": [-2.72, -2.54, -2.72]}}, "framework's_bonds": {"ideal": 24, "lost": 0, "new": 0}, "valence_edge": {"over_the_mean_potential_at_the_oxygen_cores_eV": 121.39, "elements'_shares": {"O": 0.89, "Lu": 0.07}}, "conduction_edge": {"over_the_mean_potential_at_the_oxygen_cores_eV": 126.52, "elements'_shares": {"La": 0.68, "Lu": 0.29}}}, "changes": {"from": "perovskite LaLuO₃, as a (001) film at 0% biaxial strain", "1000 over the static permittivity normal to the film": {"r²SCAN+rVV10": -1.9, "PBEsol": -2.0, "LDA": -2.1, "methods_agree_on_the_sign": "yes"}, "1000 over the mean static permittivity": {"r²SCAN+rVV10": 1.0, "PBEsol": 0.6, "LDA": 0.6, "methods_agree_on_the_sign": "yes"}, "the permittivity between fields of ±1 MV/cm normal to the film": {"r²SCAN+rVV10": 1.5, "PBEsol": 1.8, "LDA": 1.6, "methods_agree_on_the_sign": "yes"}, "the gap, in eV": {"r²SCAN+rVV10": 0.01, "PBEsol": 0.0, "LDA": 0.01, "HSE06": -0.02, "dielectric-dependent hybrid": -0.01, "methods_agree_on_the_sign": "too close to tell"}}, "r²SCAN+rVV10_structure": {"cell_A": [[4.23, 0.0, 4.185], [-3.987, 0.0, 4.185], [0.0, -8.217, 0.0]], "fractional_positions": {"La": "0.9518 0.0144 0.5000; 0.0482 0.9856 0.0000; 0.4509 0.4890 0.5000; 0.5491 0.5110 0.0000", "Lu": "0.0000 0.5000 0.7500; 0.0000 0.5000 0.2500; 0.5000 0.0000 0.7500; 0.5000 0.0000 0.2500", "O": "0.0461 0.6165 0.5000; 0.9539 0.3835 0.0000; 0.1965 0.1949 0.6879; 0.5480 0.8827 0.5000; 0.1965 0.1949 0.3121; 0.4520 0.1173 0.0000; 0.3028 0.6960 0.8098; 0.3028 0.6960 0.1902; 0.6972 0.3040 0.6902; 0.8035 0.8051 0.8121; 0.6972 0.3040 0.3098; 0.8035 0.8051 0.1879"}}, "run_times": ["a search with the learned potential PET-MAD, 2 runs (20 atoms): 75 to 116 s each on 16 vCPUs (AMD EPYC, Intel Xeon).", "PBEsol relaxation in VASP, 4 runs (20 atoms): 139 to 284 s each on 16 vCPUs (AMD EPYC, Intel Xeon).", "PBEsol forces on displaced atoms in VASP, 5 runs (20 atoms): 974 to 1,300 s each on 16 vCPUs (AMD EPYC).", "r²SCAN+rVV10 relaxation in VASP, 2 runs (20 atoms): 884 to 1,151 s each on 16 vCPUs (AMD EPYC, Intel Xeon).", "PBEsol permittivity and Born charges by perturbation theory in VASP, 3 runs (20 atoms): 658 to 867 s each on 16 vCPUs (AMD EPYC).", "r²SCAN+rVV10 forces on displaced atoms in VASP, 5 runs (20 atoms): 626 to 1,755 s each on 16 vCPUs (AMD EPYC, Intel Xeon).", "r²SCAN+rVV10 relaxation under constant forces in VASP (20 atoms): 833 s on 16 vCPUs (AMD EPYC).", "r²SCAN+rVV10 levels on a fine mesh in VASP (20 atoms): 308 s on 16 vCPUs (AMD EPYC).", "PBEsol relaxation under constant forces in VASP (20 atoms): 205 s on 16 vCPUs (AMD EPYC).", "PBEsol levels on a fine mesh in VASP, 3 runs (20 atoms): 193 to 200 s each on 16 vCPUs (AMD EPYC, Intel Xeon).", "LDA relaxation in VASP, 2 runs (20 atoms): 302 to 355 s each on 16 vCPUs (AMD EPYC).", "LDA forces on displaced atoms in VASP, 2 runs (20 atoms): 530 to 800 s each on 16 vCPUs (AMD EPYC, Intel Xeon).", "LDA permittivity and Born charges by perturbation theory in VASP (20 atoms): 839 s on 16 vCPUs (AMD EPYC).", "LDA relaxation under constant forces in VASP (20 atoms): 308 s on 16 vCPUs (AMD EPYC).", "LDA levels on a fine mesh in VASP (20 atoms): 188 s on 16 vCPUs (AMD EPYC).", "HSE06 single point in VASP, 2 runs (20 atoms): 511 to 566 s each on 32 vCPUs (AMD EPYC).", "dielectric-dependent hybrid single point in VASP (20 atoms): 316 s on 32 vCPUs (AMD EPYC)."]}